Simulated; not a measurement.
{"material": "amorphous Ta₂O₅ on Si₃Ge", "family": "amorphous insulators on silicon, germanium and other cubic channels", "design": {"channel": "Si3Ge", "host": "Ta", "guest": null, "share": 0.2, "nitrogen": 0}, "what": "band alignment of amorphous Ta₂O₅ and Si₃Ge(001), as the mean of 10 stacks", "method": "A stack is periodic, with two abrupt interfaces on Si₃Ge(001), and has no native oxide, interlayer, hydrogen or fixed charge. The insulator has just enough extra anions to take the electrons of the faces' cut bonds. The channel is an unstrained, ordered cell of eight atoms, and not a random alloy. The insulator was melted and quenched between the faces by the learned potential PET-MAD, with every mass set to 25 u, under restraints that keep the channel whole, its back bonds free of anions, the anions apart and the film unpolarised. Then r²SCAN relaxed it for up to about eight steps at one k-point, with the channel's inner planes held, and lined up the two sides by the potentials at their atoms. The insulator's edges are medians over 6 cells of the glass alone, which PET-MAD quenched and r²SCAN relaxed. They are from PBE0 with 1/ε∞ of exact exchange, in one snapshot of PET-MAD's zero-point and 300 K vibrations. The channel's edges are HSE06's at r²SCAN's lattice, with the valence edge raised as spin–orbit coupling raises r²SCAN's. The code is our DFT code, but for the channel's lattice and spin–orbit shift and the glass's ε∞, which are VASP's. The optical permittivity is from r²SCAN in VASP.", "check_against_measurements": {"summary": "This method failed its check, against internal photoemission from one group on 12 channels and photoemission from seven groups on silicon. Between channels, a change in the insulator's conduction edge over the channel's valence edge was 0.68 eV off (root mean square), where 0.5 was allowed and predicting no change gives 0.70. A change of insulator was 0.69 eV off for electrons, against 0.64, and 0.87 for holes, against 0.92. Without silica, both were about twice as far off as predicting no change. Against internal photoemission, the conduction edges of insulators other than silica lay 0.5 eV too low on silicon, on average, and 0.5 eV too high on germanium. Barriers for holes were 0.7 eV too high on average, and Al₂O₃'s and HfO₂'s on silicon 0.9 to 2.3 eV too high. Nine of the alloy channels weren't compared, SiGe among them. The channel's gap, which the barrier for electrons subtracts, is unchecked, as are the density, the permittivity and the bonds.", "properties": {}}, "caveats": ["The potential feels no long-range field, and it sets where the ions near the interface end up, and so the interface's dipole. Melting eight pairs again in r²SCAN moved their mean barriers by up to 0.7 eV, and the standard errors leave that out.", "A stack has a gap if r²SCAN gives it over 0.3 eV at its one k-point. The others are averaged in, and the mean is unsound if they are the majority.", "By our own rule, a cell is partly crystallised if its cations' strongest Bragg peak is over half a perfect crystal's. Glassy ones have 0.15 to 0.4 of it, and some lie between.", "The hybrid's gaps of these glasses can miss those of real films by about 2 eV either way. Silica's is 9.9 eV against a measured 8.9 (Afanas'ev and Stesmans, 2000)."], "against_photoemission": "This very pair wasn't compared. In the check's Ta₂O₅ on Si, the barrier for holes is 0.53 eV above one group's measured value. This design may miss by another amount.", "percent_of_stacks_with_a_gap": 90.0, "channel_gap_ev": 0.915, "values": {"electron_barrier_ev": 0.82, "hole_barrier_ev": 3.944, "insulator_gap_ev": 5.679, "density_g_cm3": 6.855, "optical_permittivity": 3.909}, "standard_errors_of_sampling": {"electron_barrier_ev": 0.106, "hole_barrier_ev": 0.112, "insulator_gap_ev": 0.109, "density_g_cm3": 0.17, "optical_permittivity": 0.118}, "standard_deviation_between_stacks_ev": 0.294, "with_the_glass_edges_from": {"r2scan": {"electron_barrier_ev": 0.099, "hole_barrier_ev": 2.998}, "hse06": {"electron_barrier_ev": 0.477, "hole_barrier_ev": 3.675}, "dielectric_dependent_pbe0_at_rest": {"electron_barrier_ev": 0.862, "hole_barrier_ev": 4.103}}, "partly_crystallised_but_counted_with_the_rest": {"stacks": "0 of 10", "cells_of_the_glass": "0 of 6"}, "definitions": "The barrier for holes is the channel's valence edge less the insulator's, and that for electrons is the insulator's conduction edge less the channel's. By our own rule, the glass's valence edge passes over one filled level for every 20 anions, which in oxides usually puts it 0.2 to 0.7 eV under the highest, and with nitrogen can put it further. Its conduction edge passes over up to as many empty levels that are spread over fewer than ten atoms.", "run_times": ["r²SCAN and HSE06 on the channel's crystal in our DFT code (8 atoms): 120 s on 16 vCPUs (Intel Xeon).", "melt, quench and vibrations of the glass with PET-MAD, 6 runs (98 atoms): 900 to 1,981 s each on 4 vCPUs (AMD EPYC, Intel Xeon).", "r²SCAN relaxation of the glass in our DFT code, 6 runs (98 atoms): 135 to 507 s each on 16 vCPUs (AMD EPYC, Intel Xeon).", "levels of the glass in our DFT code, once with HSE06 and twice with dielectric-dependent PBE0, 6 runs (98 atoms): 205 to 414 s each on 16 vCPUs (AMD EPYC).", "melt and quench of the insulator on the channel with PET-MAD, 10 runs (216 atoms): 1,011 to 1,139 s each on 16 vCPUs (AMD EPYC).", "r²SCAN relaxation of the stack in our DFT code, 10 runs (216 atoms): 142 to 474 s each on 16 vCPUs (AMD EPYC, Intel Xeon)."]}